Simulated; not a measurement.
{"material": "amorphous SiO₂/largely crystalline HfO₂ with an oxide layer of 50% Al and 50% Na", "family": "dipole layers between amorphous silica and largely crystalline hafnia", "design": {"dopant": "Na", "codopant": "Al", "share": 50}, "added_cations_1e14_per_cm2": {"Al": 3.63, "Na": 3.63}, "method": "Learned potentials made this structure. NEP89 quenched the two films, and PET-MAD relaxed them, and then, with every mass set to 25 u, melted the middle of the stack at 5000 K, held it at 3200 K for 4.5 ps, cooled it to 1400 K in 9 ps and then to 100 K, and relaxed it. r²SCAN at 500 eV (PAW, Γ point, dipole correction) then relaxed it for up to 12 steps, towards 0.12 eV/Å. Atoms tagged 0 stayed where the potentials put them, and those tagged 2 moved as one body. The undoped stacks' and crystalline oxides' values were calculated beforehand in the DFT code, with the same PAW files. A threshold shift is the vacuum step of a blank, which is the same stack with a layer of HfO₂, less this stack's.", "check_against_measurements": "This method missed its check: for six elements, differences between mean shifts were 0.32 V off, where 0.25 was allowed and predicting no change gives 0.44. That supports a large change's direction, and not its size. The other quantities are unchecked. Measured with Al alone, in other stacks: +40 mV for each 10¹⁴/cm² (Suarez-Segovia et al., IEEE Electron Device Letters), and +0.12 V for 0.56 nm of its oxide (Zheng et al., IEEE Transactions on Electron Devices, 2022). No measured shift was compared for Na.", "limits": "There is no silicon channel, gate metal or fixed charge, and the layer was put at the interface by hand. The potentials have no explicit long-range electrostatics. PET-MAD's energies favour large dipoles more than r²SCAN's do, so it probably exaggerates differences between layers. The slab's free faces can set its gap. The melt's height is fixed by an assumed volume for each oxide, which the added thickness mostly repeats.", "note": "This is one small glass. Its step scatters from glass to glass by 0.6 to 1.2 V, depending on the layer, so only the mean of many is a prediction. A state's shares are as the DFT code divides it among the atoms, and another division would give other shares.", "zero_of_the_shifts": "The blank only adds HfO₂ to HfO₂, which should shift nothing, yet its vacuum step lies 0.26 ± 0.05 V from that of the stack with no layer, for an unknown cause. So the zero of these shifts is unsure by about that much, and those from the blank were mostly more negative than the measured ones.", "threshold_shift_of_all_cells_V": {"mean": -0.811, "standard_error": 0.077, "cells": 125, "mean_from_the_stack_with_no_layer": -0.545}, "r2SCAN": {"vacuum_step_hafnia_less_silica_eV": -2.115, "slab_gap_eV": 2.992, "highest_filled_state_shares": {"Si": 0.06, "O": 0.94, "Hf": 0.0, "Na": 0.0, "Al": 0.0}, "lowest_empty_state_shares": {"Si": 0.0, "O": 0.39, "Hf": 0.61, "Na": 0.0, "Al": 0.0}, "threshold_shift_V": 0.198, "largest_force_left_eV_per_angstrom": 0.071, "dopants": {"Al": {"effective_coordination_number": 3.85, "oxygen_bond_angstrom": 1.773, "share_of_its_oxygens_on_Si": 0.64, "share_of_its_oxygens_on_Hf": 0.43}, "Na": {"effective_coordination_number": 4.3, "oxygen_bond_angstrom": 2.358, "share_of_its_oxygens_on_Si": 1.0, "share_of_its_oxygens_on_Hf": 0.0}}, "Si_O_Si_bridges": 42, "oxygens_on_one_Si": 13, "O_O_bonds": 0}, "structure_from_the_learned_potentials": {"cell_angstrom": [10.5, 10.5, 28.0], "elements": "Si Si O O Si O Si O O O O O Si O O O Si O O O O Si O O Si O O O O O Si O O O O O O Si O O Si O O O Si O O O O O O Si O Si O O O Si O Si Si O Si Si Si Si Si O Si O Si O O O O Hf O Hf O O Hf O O Hf Hf Hf O Hf Hf O Hf O O O O O O O O Hf Hf O O O Hf Hf O Hf O O O O O Hf O O Hf Hf O O O Hf O O O O O Hf O O O Hf Hf O O O O Hf Hf Hf O O O O O Na Al O O Al Na O O O Al Na Al Na O O", "tags": "1110110010101001010011110011100110001110111001110010000001111010000001102221222211111211211112222121222122122211211222111121112111222122112121211111111111111111", "positions_angstrom": [[9.247, 6.682, 11.322], [9.978, 3.717, 11.717], [9.592, 7.518, 9.903], [8.092, 8.083, 7.609], [0.347, 3.364, 8.829], [9.624, 7.648, 12.527], [3.524, 4.917, 7.634], [3.116, 3.634, 6.69], [1.04, 9.9, 9.254], [4.098, 6.416, 5.143], [7.328, 5.273, 14.125], [0.769, 2.7, 5.714], [3.314, 10.315, 12.349], [2.774, 8.664, 6.113], [2.64, 6.227, 7.276], [7.57, 1.508, 9.618], [5.498, 5.743, 5.775], [0.854, 4.808, 8.845], [1.29, 6.825, 5.187], [4.812, 10.078, 5.707], [1.713, 7.458, 12.219], [4.486, 5.049, 10.476], [10.112, 5.309, 11.348], [4.935, 3.688, 11.207], [6.309, 0.128, 5.901], [5.06, 5.32, 7.281], [2.952, 8.208, 9.974], [3.768, 6.133, 11.444], [3.486, 4.63, 9.23], [6.863, 2.955, 7.344], [2.055, 2.389, 6.67], [5.299, 2.133, 9.302], [5.831, 7.599, 15.442], [10.346, 6.828, 7.528], [1.585, 2.335, 8.228], [8.13, 5.674, 8.622], [4.155, 0.879, 13.155], [6.27, 2.547, 10.669], [6.692, 2.739, 14.327], [6.619, 6.899, 5.719], [0.269, 4.05, 14.4], [10.342, 2.837, 10.349], [7.701, 6.303, 11.172], [3.594, 10.123, 8.142], [2.75, 7.057, 5.882], [7.25, 3.83, 10.247], [5.674, 5.877, 9.758], [3.058, 0.218, 10.757], [6.418, 1.572, 5.142], [9.166, 7.465, 5.287], [6.366, 1.609, 11.958], [3.431, 10.082, 6.535], [10.021, 4.987, 5.776], [7.791, 7.989, 6.002], [2.642, 0.963, 6.172], [6.151, 4.342, 5.168], [6.517, 0.387, 7.486], [3.146, 7.621, 11.517], [1.796, 10.151, 13.045], [2.603, 9.765, 9.453], [7.876, 3.765, 13.934], [9.66, 3.036, 7.697], [7.185, 5.378, 9.931], [9.029, 7.041, 8.448], [10.364, 6.546, 5.917], [6.956, 3.012, 5.711], [6.589, 1.735, 8.371], [8.534, 3.008, 5.315], [9.867, 3.431, 6.122], [0.565, 3.408, 12.904], [1.791, 9.607, 14.628], [7.341, 9.453, 5.448], [6.064, 7.421, 22.852], [8.457, 9.17, 20.845], [3.257, 0.42, 22.8], [5.778, 3.917, 17.507], [5.735, 2.171, 21.041], [9.874, 0.417, 21.33], [6.064, 0.421, 22.852], [3.207, 9.172, 20.843], [10.384, 7.441, 16.791], [9.646, 3.956, 19.22], [9.481, 9.328, 17.148], [3.277, 2.164, 18.758], [0.383, 4.051, 17.405], [7.208, 9.17, 22.43], [1.418, 8.796, 17.736], [8.404, 2.186, 18.712], [4.622, 7.421, 21.326], [4.423, 5.58, 17.268], [3.061, 9.317, 18.649], [9.985, 2.132, 17.385], [6.979, 7.317, 19.022], [5.735, 5.67, 21.04], [3.206, 2.172, 20.843], [0.815, 0.417, 22.856], [3.206, 5.674, 20.843], [8.797, 7.355, 15.642], [8.505, 3.922, 22.804], [8.281, 5.701, 18.725], [1.96, 5.668, 22.43], [6.064, 3.922, 22.854], [0.485, 9.169, 21.042], [4.366, 9.212, 17.102], [7.209, 5.67, 22.431], [1.96, 2.168, 22.43], [9.548, 5.513, 17.176], [7.209, 2.17, 22.431], [0.814, 3.919, 22.858], [3.255, 3.92, 22.799], [9.565, 7.426, 19.016], [4.041, 7.448, 19.073], [8.456, 2.172, 20.846], [5.609, 7.406, 17.546], [1.975, 3.704, 18.613], [3.256, 7.421, 22.802], [9.872, 7.418, 21.331], [4.623, 3.922, 21.326], [4.477, 0.421, 19.13], [7.125, 3.973, 18.954], [4.462, 3.914, 19.196], [3.02, 5.551, 18.661], [0.484, 5.668, 21.044], [7.033, 2.264, 17.125], [9.241, 3.626, 14.861], [6.76, 9.167, 17.357], [0.484, 2.169, 21.045], [5.884, 0.556, 17.329], [1.455, 6.017, 17.571], [1.978, 0.657, 18.567], [0.816, 7.418, 22.855], [1.961, 9.167, 22.429], [9.872, 3.918, 21.331], [1.24, 0.241, 15.623], [8.505, 7.421, 22.805], [8.506, 0.419, 22.803], [7.188, 0.522, 18.917], [8.226, 9.172, 18.743], [4.624, 0.422, 21.327], [0.358, 0.248, 17.404], [5.734, 9.171, 21.04], [9.657, 0.362, 19.231], [8.456, 5.673, 20.845], [6.894, 5.704, 16.962], [0.424, 5.654, 14.297], [9.588, 0.699, 9.03], [0.532, 7.153, 13.487], [5.767, 0.196, 15.168], [4.499, 2.244, 17.18], [7.331, 6.519, 15.305], [3.2, 2.383, 10.037], [1.178, 3.585, 15.646], [8.537, 3.481, 12.432], [3.28, 9.074, 14.787], [4.901, 9.134, 15.291], [1.402, 6.8, 9.179], [5.785, 1.396, 13.62], [0.263, 9.398, 11.398], [4.004, 8.806, 12.241], [0.802, 8.282, 14.848]]}, "structure_after_r2SCAN": {"cell_angstrom": [10.5, 10.5, 28.0], "elements": "Si Si O O Si O Si O O O O O Si O O O Si O O O O Si O O Si O O O O O Si O O O O O O Si O O Si O O O Si O O O O O O Si O Si O O O Si O Si Si O Si Si Si Si Si O Si O Si O O O O Hf O Hf O O Hf O O Hf Hf Hf O Hf Hf O Hf O O O O O O O O Hf Hf O O O Hf Hf O Hf O O O O O Hf O O Hf Hf O O O Hf O O O O O Hf O O O Hf Hf O O O O Hf Hf Hf O O O O O Na Al O O Al Na O O O Al Na Al Na O O", "tags": "1110110010101001010011110011100110001110111001110010000001111010000001102221222211111211211112222121222122122211211222111121112111222122112121211111111111111111", "positions_angstrom": [[9.317, 6.694, 11.316], [10.147, 3.72, 11.641], [9.618, 7.526, 9.895], [8.092, 8.083, 7.609], [0.376, 3.378, 8.782], [9.747, 7.629, 12.54], [3.524, 4.917, 7.634], [3.116, 3.634, 6.69], [1.132, 9.915, 9.383], [4.098, 6.416, 5.143], [7.756, 5.308, 14.0], [0.769, 2.7, 5.714], [3.643, 10.266, 12.258], [2.774, 8.664, 6.113], [2.64, 6.227, 7.276], [7.611, 1.544, 9.59], [5.498, 5.743, 5.775], [0.892, 4.818, 8.784], [1.29, 6.825, 5.187], [4.812, 10.078, 5.707], [1.835, 7.53, 12.116], [4.537, 4.999, 10.471], [10.182, 5.32, 11.304], [5.01, 3.658, 11.221], [6.309, 0.128, 5.901], [5.06, 5.32, 7.281], [3.08, 8.176, 9.901], [3.815, 6.076, 11.443], [3.524, 4.6, 9.231], [6.863, 2.955, 7.344], [2.055, 2.389, 6.67], [5.336, 2.13, 9.337], [6.386, 7.643, 15.287], [10.346, 6.828, 7.528], [1.585, 2.335, 8.228], [8.13, 5.674, 8.622], [4.494, 0.774, 13.128], [6.378, 2.554, 10.657], [6.945, 2.823, 14.358], [6.619, 6.899, 5.719], [0.59, 4.059, 14.258], [10.434, 2.828, 10.294], [7.763, 6.327, 11.187], [3.594, 10.123, 8.142], [2.75, 7.057, 5.882], [7.34, 3.855, 10.301], [5.715, 5.855, 9.771], [3.304, 0.2, 10.71], [6.418, 1.572, 5.142], [9.166, 7.465, 5.287], [6.597, 1.667, 11.966], [3.431, 10.082, 6.535], [10.021, 4.987, 5.776], [7.791, 7.989, 6.002], [2.642, 0.963, 6.172], [6.151, 4.342, 5.168], [6.517, 0.387, 7.486], [3.289, 7.597, 11.435], [2.155, 10.109, 12.995], [2.699, 9.748, 9.472], [8.189, 3.758, 13.883], [9.66, 3.036, 7.697], [7.231, 5.391, 9.956], [9.029, 7.041, 8.448], [10.364, 6.546, 5.917], [6.956, 3.012, 5.711], [6.589, 1.735, 8.371], [8.534, 3.008, 5.315], [9.867, 3.431, 6.122], [0.822, 3.44, 12.75], [2.278, 9.544, 14.539], [7.341, 9.453, 5.448], [6.72, 7.435, 22.674], [9.112, 9.184, 20.667], [3.912, 0.434, 22.622], [6.41, 3.912, 17.272], [6.391, 2.185, 20.863], [10.529, 0.431, 21.152], [6.719, 0.436, 22.674], [3.863, 9.186, 20.665], [10.971, 7.447, 16.668], [10.282, 3.972, 19.052], [10.092, 9.356, 17.005], [3.928, 2.178, 18.581], [1.004, 4.069, 17.242], [7.864, 9.184, 22.252], [2.019, 8.791, 17.634], [9.023, 2.197, 18.538], [5.278, 7.435, 21.147], [5.033, 5.58, 17.075], [3.668, 9.328, 18.496], [10.608, 2.141, 17.244], [7.601, 7.336, 18.86], [6.391, 5.684, 20.862], [3.862, 2.186, 20.665], [1.47, 0.432, 22.678], [3.862, 5.688, 20.665], [9.334, 7.38, 15.556], [9.16, 3.936, 22.626], [8.891, 5.711, 18.552], [2.615, 5.682, 22.252], [6.719, 3.936, 22.676], [1.14, 9.184, 20.864], [4.952, 9.223, 16.952], [7.865, 5.684, 22.252], [2.615, 2.183, 22.252], [10.154, 5.51, 17.016], [7.864, 2.184, 22.253], [1.47, 3.933, 22.68], [3.91, 3.935, 22.62], [10.189, 7.432, 18.845], [4.677, 7.452, 18.903], [9.112, 2.186, 20.668], [6.221, 7.425, 17.389], [2.635, 3.705, 18.384], [3.912, 7.435, 22.623], [10.528, 7.432, 21.152], [5.279, 3.936, 21.148], [5.127, 0.436, 18.958], [7.754, 3.98, 18.739], [5.12, 3.918, 19.008], [3.661, 5.556, 18.47], [1.14, 5.683, 20.866], [7.659, 2.236, 16.967], [9.583, 3.603, 14.771], [7.367, 9.183, 17.197], [1.139, 2.183, 20.867], [6.488, 0.551, 17.186], [2.075, 6.026, 17.416], [2.628, 0.669, 18.406], [1.472, 7.433, 22.677], [2.616, 9.182, 22.251], [10.528, 3.932, 21.153], [1.844, 0.226, 15.531], [9.161, 7.435, 22.627], [9.161, 0.433, 22.625], [7.819, 0.526, 18.766], [8.837, 9.186, 18.576], [5.279, 0.436, 21.149], [0.973, 0.265, 17.289], [6.39, 9.186, 20.862], [10.286, 0.377, 19.082], [9.112, 5.687, 20.667], [7.495, 5.737, 16.804], [0.724, 5.661, 14.188], [9.675, 0.7, 9.053], [0.724, 7.179, 13.417], [6.235, 0.194, 15.034], [5.113, 2.249, 16.988], [7.875, 6.572, 15.146], [3.215, 2.378, 10.044], [1.6, 3.592, 15.424], [8.76, 3.372, 12.393], [3.746, 8.951, 14.698], [5.38, 9.125, 15.14], [1.407, 6.823, 9.191], [6.077, 1.432, 13.608], [0.405, 9.451, 11.482], [4.253, 8.732, 12.11], [1.241, 8.266, 14.765]]}, "run_times": ["melt and quench of 2 cells with the learned potential PET-MAD, 64 runs (160 atoms): 2,497 to 6,176 s each on 4 vCPUs (AMD EPYC, Intel Xeon).", "r²SCAN relaxation, 125 runs (160 atoms): 102 to 936 s each on 16 vCPUs (AMD EPYC, Intel Xeon).", "HSE06 single point, 4 runs (160 atoms): 386 to 855 s each on 16 vCPUs (AMD EPYC, Intel Xeon)."]}